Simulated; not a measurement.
{"formula": "RbLaGeSe4", "space_group": "P2_1", "property": "spin–orbit splittings at the band edges", "method": {"name": "r²SCAN with spin–orbit coupling", "program": "dft", "known_error": "In our tests on 11 semiconductors with no atom heavier than tellurium, r²SCAN's split-off energies were typically 5% under the measured ones (in Carrier and Wei, arXiv:cond-mat/0403409), while its gaps are usually too narrow, and its spin splittings have had only one test against measurement (Sakano et al., arXiv:1205.3005)."}, "notes": ["The bands, and so the gap, were made self-consistent with spin–orbit coupling, with no atom moved.", "Coordinates of k are in the reciprocal axes of the conventional cell.", "The remaining notes are on the crystal's structure and ground state.", "The gap in r²SCAN+rVV10 is typically 20 to 30% too narrow, by our tests."], "values": {"r²SCAN_gap_without_the_coupling_eV": 2.03, "r²SCAN_gap_with_the_coupling_eV": 1.97, "valence_top_at": "near k = (0.04, 0, 0)", "conduction_bottom_at": "zone-boundary point k = (0.5, 0, 0)", "valence_spin_splitting_meV": 14, "valence_spin_splitting_coefficient_α_eV_Å": 0.19, "conduction_spin_splitting_meV": 0, "conduction_spin_splitting_coefficient_α_eV_Å": "under 0.05"}, "structure": {"cell": {"a": 6.879, "b": 7.067, "c": 9.292, "beta": 108.65}, "sites": [["Rb", "2a", 0.2411, 0, 0.4371], ["La", "2a", 0.2663, 0.9863, 0.9466], ["Ge", "2a", 0.2898, 0.5163, 0.1821], ["Se", "2a", 0.0846, 0.5625, 0.9271], ["Se", "2a", 0.095, 0.5151, 0.3456], ["Se", "2a", 0.4655, 0.2618, 0.772], ["Se", "2a", 0.4953, 0.2433, 0.2154]], "relaxed_in": "r²SCAN+rVV10", "starting_structure": "a calculated one from the Open Quantum Materials Database"}, "ground_state": {"method": "r²SCAN+rVV10", "program": "dft", "energy_above_hull_meV_per_atom": 0, "magnetic_order": "none"}, "notes_on_the_results": {"notes": ["Without the coupling, neither edge is a threefold level that lies clear of the other bands, so no split-off energy is given.", "Spins at the valence edge: the band's two branches lie 14 meV apart. The edge lies 0.040 Å⁻¹ from Γ, where time reversal makes them meet, and 2.6 meV higher than the band there. Near Γ they part by 2αk, with a linear coefficient α of 0.19 eV Å along [1 0 0] and next to nothing across it. The spins keep mostly to one axis, along [2 0 3]. Their component along it makes up 99% of their squared length, with each direction of k weighted by its splitting squared. Rashba's pattern makes up 57% of the spins' squared length, with the same weights.", "Spins at the conduction edge: the band's two branches lie within 1 meV of each other. Near the zone-boundary point k = (0.5, 0, 0) they have no splitting that is linear in k, or one with a coefficient under 0.05 eV Å. The fit gives about 0.037, which is too small to be resolved here."]}, "run_times": {"this_property": ["r²SCAN single point (14 atoms, 24 k-points): 15 s on 4 vCPUs (Intel Xeon).", "r²SCAN single point (14 atoms, 96 k-points): 37 s on 16 vCPUs (Intel Xeon).", "r²SCAN single point with band energies, 2 runs (14 atoms, 24 k-points): 15 s (bands at 32 k-points) and 33 s (bands at 76 k-points) on 16 vCPUs (Intel Xeon).", "r²SCAN+SOC single point with band energies (14 atoms, 24 k-points, with a search for the band edges over many further k-points): 2.9 min on 16 vCPUs (Intel Xeon).", "Together these used 69 vCPU-minutes."]}}